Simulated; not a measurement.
{"formula": "Tb2S3", "space_group": "Pnma", "property": "point defect", "of": {"defect": "P on S's site", "site": ["S", "4c", 0.1193, 0.25, 0.9444]}, "method": {"name": "DD-RSH-CAM supercell at one k-point, with the atoms held where r²SCAN left them after a search in PBEsol, and corrected for its size", "program": "VASP 6.6.1, with our DFT code for the band gap and the permittivities, and pydefect 0.10.1 for the correction", "known_error": "Four deep acceptors' levels were 0.4 to 1.2 eV deeper than measured."}, "notes": ["Only the nearest neighbours are listed, so longer bonds may be left out.", "The remaining notes are on the crystal's structure and ground state.", "Tb is calculated as trivalent, with its 4f electrons held in the core, so their moment and levels are left out. Its PAW file is pslibrary's, regenerated with an added f projector that was set by agreement with VASP."], "values": {"host_band_gap_eV": 1.49, "stable_charges": [1, -1], "transition_levels": [{"charges": "+1/-1", "above_valence_band_eV": 1.34, "below_conduction_band_eV": 0.15}]}, "structure": {"cell": {"a": 10.676, "b": 3.886, "c": 10.503}, "sites": [["Tb", "4c", 0.01, 0.25, 0.1866], ["Tb", "4c", 0.1919, 0.25, 0.504], ["S", "4c", 0.1193, 0.25, 0.9444], ["S", "4c", 0.2724, 0.25, 0.1961], ["S", "4c", 0.454, 0.25, 0.8731]], "relaxed_in": "r²SCAN", "starting_structure": "a calculated one from the Materials Project"}, "ground_state": {"method": "r²SCAN", "program": "our DFT code", "energy_above_hull_meV_per_atom": 0, "magnetic_order_without_4f_moments": "none"}, "notes_on_the_results": {"notes": ["Charges from +1 to −1 were calculated, in a supercell of 60 atoms whose images lie 10.5 Å apart. There, at one mean-value k-point, away from Γ, VASP relaxed eleven defect structures with PBEsol, and then, with r²SCAN, the best at each charge that the defect held. A relaxation stops, often at its first step in the second functional, once it is predicted to gain under 4 meV more in the first or 8 meV in the second, and that gain is counted. One that runs out of steps may have up to 50 meV left. The size correction (after Kumagai and Oba) uses a static permittivity of 16.9 to 18.4 by axis. Of three sites it is on the one that is lowest at a charge of −1, by 0.10 and 0.25 eV in PBEsol. Its other charges were started only there, and on another site its levels may differ.", "VASP then ran DD-RSH-CAM on three of the defect's structures and on the perfect cell, with the atoms held. Those are the states that were stable in r²SCAN or might become so, and the hybrid hasn't tested any other charge. The valence-band top is the perfect cell's highest level, moved by r²SCAN's step from its k-point to the true top, and the gap of 1.5 eV is DD-RSH-CAM's by our DFT code. The 4f electrons of Tb are held in the core, so any band edge, level or trapping that they would bring is left out. DD-RSH-CAM's share of exact exchange falls from 100% at short range to 14% at long range, which is the inverse of the crystal's electronic permittivity, and is half way between at 0.4 Å.", "As the Fermi level rises through the gap, the defect's charge goes from +1 to −1. (+1/−1) lies 1.34 eV above the valence-band top and 0.15 eV below the conduction-band bottom. It takes more than one electron at once (negative U), and there the charge 0 lies 0.13 eV higher by a hydrogen-like estimate.", "Counting from the valence-band top, the study from r²SCAN's energies, in HSE06's gap of 1.3 eV, has (+1/−1) at 1.13 eV. That puts (+1/−1) 0.19 eV below HSE06's conduction-band bottom.", "At a charge of −1, it has 5 Tb at 2.72 to 2.82 Å and 1 S at 3.12 Å, where S had 5 Tb at 2.75 to 2.87 Å and 1 S at 3.11 Å. At a charge of +1, it has 1 S at 2.20 Å and 3 Tb at 2.79 to 2.94 Å, where S had 5 Tb at 2.75 to 2.87 Å and 1 S at 3.11 Å (of which 2 Tb are now 2.97 Å away), and lies 0.3 Å off the site.", "The remaining notes are on the crystal's structure and ground state.", "At its size, the gap in r²SCAN is typically 20 to 40% too narrow, by our tests, and can be under half the real one."]}, "run_times": {"this_property": ["Our DFT code, r²SCAN DFPT permittivity and Born charges with their ground state (20 atoms, 72 k-points, 432-point k-mesh for the field's response in a reduced basis): 5.8 min on 16 vCPUs (AMD EPYC).", "Our DFT code, RPA@r²SCAN dielectric matrix at one q-point with its ground state (20 atoms, 2 k-points, 1,818 empty bands, 150 eV screening cutoff): 2.0 min on 16 vCPUs (Intel Xeon).", "Our DFT code, DD-RSH-CAM single point (20 atoms, 32 k-points): 2.7 min on 32 vCPUs (Intel Xeon).", "Our DFT code, r²SCAN single point (20 atoms, 24 k-points): 10 s on 4 vCPUs (AMD EPYC).", "Our DFT code, HSE06 single point (20 atoms, 32 k-points): 84 s on 32 vCPUs (AMD EPYC).", "Our DFT code, r²SCAN single point with band energies (20 atoms, 48 k-points, bands at 4 k-points): 20 s on 4 vCPUs (AMD EPYC).", "Our DFT code, r²SCAN DFPT Γ-point phonons, permittivity and Born charges with their ground state (20 atoms, 72 k-points, 432-point k-mesh for the field's response in a reduced basis): 13 min on 16 vCPUs (AMD EPYC).", "pydefect, finite-size charge corrections, 13 runs: 2 to 3 s each on 4 vCPUs, summing to 35 s.", "Its runs, timed or not, include those on the perfect crystal, and the semilocal search for the defect's structures."]}}